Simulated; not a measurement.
{"formula": "Pu2H2IBr3", "space_group": "P3m1", "property": "altermagnetism and spin splitting", "method": {"name": "r²SCAN+rVV10", "program": "dft", "known_error": "Its classing of a given order agreed with a second analysis for all 137 antiferromagnets in our tests, so it is as sure as the calculated order and structure."}, "notes": ["These values belong to the calculated collinear order, which may well not be the real one, and another order would have others.", "The values leave out spin–orbit coupling.", "The remaining notes are on the crystal's structure and ground state.", "A partly filled 5f shell has several states in r²SCAN, and a calculation can end in one that is up to 0.1 eV per atom above the lowest, with another gap and another ranking of the magnetic orders.", "The moments on plutonium are the spins alone, without the orbital moment, which opposes the spin and is usually as large or larger. The real moments on plutonium, and their order, may be quite different, or they may vanish. With five 5f electrons plutonium's real moment is about 1 μB at most, and with six it is zero, so a larger spin here doesn't mean a larger real moment.", "r²SCAN puts the filled 5f levels of plutonium too high and the empty ones too low, so the real gap may be much wider than r²SCAN's, as it was by 1.5 to 2 eV in our tests of three dioxides. Spin–orbit coupling, which is left out, splits the 5f bands of plutonium, and may change the band gap markedly.", "r²SCAN+rVV10 can choose the wrong magnetic order, or give one to a crystal that really has none."], "caution": "The crystal's structure or ground state is in some doubt; see the notes after the results.", "structure": {"cell": {"a": 3.972, "c": 14.331}, "sites": [["Pu", "1a", 0, 0, 0], ["Pu", "1a", 0, 0, 0.4835], ["H", "1b", "1/3", "2/3", 0.485], ["H", "1c", "2/3", "1/3", 0.9971], ["I", "1b", "1/3", "2/3", 0.8472], ["Br", "1b", "1/3", "2/3", 0.1337], ["Br", "1c", "2/3", "1/3", 0.3493], ["Br", "1c", "2/3", "1/3", 0.618]], "relaxed_in": "r²SCAN+rVV10", "starting_structure": "a calculated one from the Open Quantum Materials Database"}, "values": {"is_altermagnet": false, "largest_spin_moment_within_a_sphere_μB": 4.35}, "ground_state": {"method": "r²SCAN+rVV10", "program": "dft", "energy_above_hull_meV_per_atom": 3, "magnetic_order": "antiferromagnetic", "kind_of_order_is_decided_in_this_method": false}, "notes_on_the_results": {"notes": ["In the calculated order, spins are opposed in 2/3 of the Pu1–Pu1 pairs at 3.97 Å and in 2/3 of the Pu2–Pu2 pairs at 3.97 Å. An element's sites are numbered as they come in the structure. The real crystal's pattern can be another.", "It isn't an altermagnet, since a translation takes one spin's atoms to the other's, which makes the two spins' bands the same at every k-point. None of the orders that were searched is one.", "The remaining notes are on the crystal's structure and ground state.", "The magnetic order is undecided, since the lowest states are too close to rank with confidence.", "The gap depends on the order: in r²SCAN+rVV10 and on the same k-points, another state, with a net moment of 5.0 μB per formula unit, has a gap that is 0.18 eV narrower.", "In its magnetic order, a distortion shifts atoms by up to 0.02 Å, which is averaged out in the structure that is given."]}}